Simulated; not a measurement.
{"formula": "Fe4Rh5Pd2", "space_group": "C2/m", "property": "Bader charges", "method": {"name": "r²SCAN, with Bader's analysis of the density", "program": "our DFT code", "known_error": "In our tests on over 100 crystals, our DFT code's and VASP's mean charges of an element differed by 0.01 e in the median, and by about 0.3 e at most, in perchlorates, where our DFT code's match a calculation with all the electrons."}, "notes": ["Sites are numbered by element in the order of the structure's list, and are given only where an element's atoms differ by 0.05 e or more.", "A Bader charge is not an oxidation state: in a salt it's usually smaller, and in an alloy it also counts how the atoms share the space.", "Our own script averages the atoms' charges, and gives any maximum of the density on a bond between two like atoms of a non-metal or metalloid to those atoms.", "Electrons between the atoms, as in an electride, count as an atom's unless the density has a maximum there.", "The remaining notes are on the crystal's structure and ground state.", "r²SCAN puts the magnetic metals Cr, Fe and Co too low in energy beside many of their compounds, so one that has been made can seem unstable, most of all where that element is among its competing phases.", "r²SCAN can give a metal moments that are too large, or that the real one lacks, and can choose the wrong order."], "caution": "The crystal's structure or ground state is in some doubt; see the notes after the results.", "values": {"mean_charges_e": {"Fe": 0.69, "Rh": -0.4, "Pd": -0.38}, "charges_of_unlike_sites_e": {"Fe1": 0.72, "Fe2": 0.66, "Rh1": -0.48, "Rh2": -0.33, "Rh3": -0.43}, "mean_basin_volumes_Å3": {"Fe": 10.2, "Rh": 15.9, "Pd": 15.7}}, "structure": {"cell": {"a": 14.025, "b": 4.157, "c": 5.22, "beta": 93.16}, "sites": [["Fe", "4i", 0.1816, 0, 0.9224], ["Fe", "4i", 0.4614, 0, 0.2699], ["Rh", "2a", 0, 0, 0], ["Rh", "4i", 0.2804, 0, 0.3415], ["Rh", "4i", 0.3615, 0, 0.839], ["Pd", "4i", 0.0949, 0, 0.4817]], "relaxed_in": "r²SCAN", "starting_structure": "a calculated one from the Alexandria database"}, "ground_state": {"method": "r²SCAN", "program": "our DFT code", "energy_above_hull_meV_per_atom": 85, "magnetic_order": "ferromagnetic"}, "notes_on_the_results": {"notes": ["The remaining notes are on the crystal's structure and ground state.", "The ground state leaves out spin–orbit coupling, which is strong on Rh, and can change or remove the moments, and with them the order and any gap."]}, "run_times": {"this_property": ["Our DFT code, r²SCAN single point with Bader charges (11 atoms, 648 k-points, spin-polarised): 43 s on 16 vCPUs (AMD EPYC)."]}}